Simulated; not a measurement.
{"material": "amorphous SiO₂/largely crystalline HfO₂ with an oxide layer of 50% Ta and 50% Y", "family": "dipole layers between amorphous silica and largely crystalline hafnia", "design": {"dopant": "Y", "codopant": "Ta", "share": 50}, "added_cations_1e14_per_cm2": {"Ta": 3.63, "Y": 3.63}, "method": "Learned potentials made this structure. NEP89 quenched the two films, and PET-MAD relaxed them, and then, with every mass set to 25 u, melted the middle of the stack at 5000 K, held it at 3200 K for 4.5 ps, cooled it to 1400 K in 9 ps and then to 100 K, and relaxed it. r²SCAN at 500 eV (PAW, Γ point, dipole correction) then relaxed it for up to 12 steps, towards 0.12 eV/Å. Atoms tagged 0 stayed where the potentials put them, and those tagged 2 moved as one body. The undoped stacks' and crystalline oxides' values were calculated beforehand in the DFT code, with the same PAW files. A threshold shift is the vacuum step of a blank, which is the same stack with a layer of HfO₂, less this stack's.", "check_against_measurements": "This method missed its check: for six elements, differences between mean shifts were 0.32 V off, where 0.25 was allowed and predicting no change gives 0.44. That supports a large change's direction, and not its size. The other quantities are unchecked. Measured with Y alone, in other stacks: −0.14 V for 0.1 nm of its oxide, and −0.22 V for 0.7 nm (Zheng et al., IEEE Transactions on Electron Devices, 2022).", "limits": "There is no silicon channel, gate metal or fixed charge, and the layer was put at the interface by hand. The potentials have no explicit long-range electrostatics. PET-MAD's energies favour large dipoles more than r²SCAN's do, so it probably exaggerates differences between layers. The slab's free faces can set its gap. The melt's height is fixed by an assumed volume for each oxide, which the added thickness mostly repeats.", "note": "This is one small glass. Its step scatters from glass to glass by 0.6 to 1.2 V, depending on the layer, so only the mean of many is a prediction. A state's shares are as the DFT code divides it among the atoms, and another division would give other shares.", "zero_of_the_shifts": "The blank only adds HfO₂ to HfO₂, which should shift nothing, yet its vacuum step lies 0.26 ± 0.05 V from that of the stack with no layer, for an unknown cause. So the zero of these shifts is unsure by about that much, and those from the blank were mostly more negative than the measured ones. This layer's mean shift is negative from the blank and positive from the stack with no layer, so the calculation doesn't show which way it moves a threshold.", "threshold_shift_of_all_cells_V": {"mean": -0.255, "standard_error": 0.076, "cells": 125, "mean_from_the_stack_with_no_layer": 0.014}, "r2SCAN": {"vacuum_step_hafnia_less_silica_eV": -1.647, "slab_gap_eV": 3.48, "highest_filled_state_shares": {"O": 0.93, "Si": 0.01, "Hf": 0.0, "Ta": 0.01, "Y": 0.06}, "lowest_empty_state_shares": {"O": 0.36, "Si": 0.0, "Hf": 0.09, "Ta": 0.53, "Y": 0.01}, "threshold_shift_V": -0.281, "largest_force_left_eV_per_angstrom": 0.604, "dopants": {"Ta": {"effective_coordination_number": 5.07, "oxygen_bond_angstrom": 1.951, "share_of_its_oxygens_on_Si": 0.21, "share_of_its_oxygens_on_Hf": 0.63}, "Y": {"effective_coordination_number": 4.77, "oxygen_bond_angstrom": 2.223, "share_of_its_oxygens_on_Si": 0.28, "share_of_its_oxygens_on_Hf": 0.61}}, "Si_O_Si_bridges": 43, "oxygens_on_one_Si": 10, "O_O_bonds": 0}, "structure_from_the_learned_potentials": {"cell_angstrom": [10.5, 10.5, 29.0], "elements": "O O O O Si O O Si Si Si O O Si O O O O Si Si O O O O O Si Si O Si O O O O O Si Si Si O Si Si Si Si O O O O O O Si O O O O O O O O O O Si Si Si O O Si O O Si O O O Si O O O O O Hf O O Hf O O O O Hf O O O O O O O Hf O Hf O Hf O O Hf O O Hf Hf Hf Hf O Hf Hf O O Hf O O Hf O O O O O O Hf Hf O Hf O O O O O Hf Hf Hf O O Hf O Hf O O Hf O O O Ta Y Ta O O Ta O O Y O O Y O O O O O Ta O Y O O O O", "tags": "101101000001100010010001011001010111111110001101100101011110111010010001211112222122122111112211122211121112211212122121211121121212222212211222111111111111111111111111", "positions_angstrom": [[0.447, 7.113, 12.765], [8.428, 9.501, 7.166], [1.174, 2.796, 9.382], [9.32, 8.903, 14.07], [6.46, 1.243, 5.69], [7.198, 5.881, 10.91], [7.334, 5.438, 5.407], [0.918, 10.482, 6.204], [5.293, 10.36, 7.934], [8.407, 6.592, 5.865], [3.147, 2.494, 5.773], [8.837, 7.964, 11.595], [5.644, 5.467, 11.313], [2.041, 4.934, 5.743], [6.105, 4.55, 7.656], [6.341, 0.931, 7.282], [5.322, 0.044, 9.506], [0.314, 2.493, 8.017], [7.405, 8.448, 7.862], [1.822, 10.227, 10.057], [0.814, 1.424, 6.926], [8.409, 8.034, 5.035], [5.873, 8.886, 7.473], [5.298, 4.137, 12.198], [0.693, 5.272, 6.611], [5.476, 7.442, 13.626], [4.374, 8.441, 14.094], [3.574, 0.929, 5.818], [9.287, 2.164, 8.41], [5.305, 2.695, 9.362], [3.861, 0.274, 7.294], [2.531, 8.224, 11.707], [2.281, 0.068, 5.306], [0.69, 9.605, 9.037], [9.984, 8.392, 12.638], [7.816, 8.84, 14.85], [5.655, 6.166, 14.74], [0.531, 6.548, 9.323], [9.123, 1.272, 9.769], [8.255, 7.015, 10.39], [2.029, 9.785, 11.654], [7.872, 6.982, 7.357], [10.147, 10.115, 5.255], [5.003, 0.852, 5.02], [5.18, 6.761, 12.183], [0.486, 8.126, 9.55], [0.218, 3.897, 7.276], [5.961, 1.406, 10.137], [2.182, 2.787, 11.847], [9.927, 5.966, 5.84], [1.153, 6.205, 7.838], [4.847, 5.237, 9.886], [7.592, 0.254, 5.029], [0.453, 9.708, 12.328], [3.555, 4.084, 7.784], [7.569, 1.264, 10.104], [2.506, 5.625, 12.85], [5.5, 1.396, 11.638], [0.782, 2.886, 10.98], [6.264, 4.364, 6.025], [1.838, 6.762, 11.944], [9.798, 10.365, 9.358], [1.546, 6.058, 10.481], [4.898, 4.13, 8.697], [9.466, 6.168, 9.643], [6.743, 2.852, 5.575], [3.355, 4.049, 6.158], [0.548, 7.777, 16.417], [0.94, 9.397, 7.408], [4.732, 4.597, 5.469], [8.635, 9.6, 5.557], [7.55, 8.176, 9.457], [4.44, 9.52, 22.165], [5.663, 7.66, 20.191], [0.51, 7.873, 19.585], [8.053, 6.117, 18.292], [4.182, 2.464, 12.562], [7.209, 0.774, 23.924], [1.911, 9.518, 21.959], [0.669, 2.52, 23.547], [7.209, 7.776, 23.936], [5.532, 9.344, 18.381], [7.209, 4.269, 23.931], [4.766, 4.274, 23.973], [1.567, 2.555, 19.81], [4.766, 7.768, 23.976], [4.444, 2.522, 22.16], [8.206, 7.755, 20.324], [0.198, 4.144, 11.886], [8.271, 4.22, 20.169], [5.504, 2.423, 18.208], [9.973, 0.312, 16.871], [5.914, 2.521, 23.553], [9.688, 9.52, 22.168], [4.256, 4.032, 18.419], [3.024, 4.37, 20.096], [6.836, 2.466, 19.861], [4.767, 0.773, 23.976], [7.16, 6.029, 21.975], [5.913, 9.52, 23.557], [3.136, 6.59, 15.49], [3.018, 7.735, 20.361], [6.959, 5.786, 16.489], [0.664, 6.021, 23.549], [9.332, 4.208, 18.38], [1.736, 9.472, 19.913], [0.475, 4.32, 20.066], [3.326, 7.77, 22.444], [5.908, 6.021, 23.557], [0.466, 0.566, 19.692], [5.548, 4.138, 16.163], [8.573, 7.772, 22.458], [2.984, 9.439, 18.368], [7.159, 9.522, 21.971], [6.853, 6.053, 19.919], [4.443, 6.022, 22.157], [10.021, 4.274, 23.978], [2.977, 0.714, 20.341], [1.962, 7.774, 23.923], [1.768, 10.238, 15.2], [9.689, 6.024, 22.163], [1.511, 6.032, 19.815], [6.938, 9.453, 19.89], [8.081, 2.292, 18.2], [3.329, 4.272, 22.441], [8.364, 9.693, 18.463], [0.076, 2.59, 18.325], [1.916, 2.523, 21.959], [5.754, 0.727, 20.059], [1.962, 4.268, 23.916], [4.276, 7.784, 18.71], [3.331, 0.771, 22.442], [8.577, 4.273, 22.456], [10.022, 0.772, 23.976], [9.692, 2.524, 22.164], [0.668, 9.518, 23.548], [8.303, 0.861, 20.336], [8.579, 0.772, 22.453], [1.962, 0.768, 23.912], [0.249, 5.65, 17.944], [4.296, 0.634, 18.554], [1.913, 6.027, 21.963], [10.02, 7.769, 23.98], [7.164, 2.526, 21.97], [1.249, 4.043, 13.509], [6.248, 1.729, 15.962], [1.497, 6.248, 16.451], [2.962, 0.299, 12.481], [4.627, 0.572, 16.585], [9.433, 0.892, 18.501], [8.321, 4.398, 16.554], [6.917, 8.186, 13.676], [0.0, 0.417, 14.728], [4.976, 1.75, 14.218], [0.514, 2.5, 14.163], [9.43, 7.836, 17.957], [7.499, 10.355, 15.3], [3.152, 3.63, 14.155], [7.886, 7.666, 16.051], [2.665, 6.485, 18.17], [10.011, 1.837, 11.028], [4.042, 4.936, 15.211], [2.995, 2.379, 18.439], [3.714, 10.336, 14.64], [5.444, 6.128, 17.995], [5.742, 4.287, 19.9], [0.8, 5.136, 15.046], [3.078, 4.437, 16.751]]}, "structure_after_r2SCAN": {"cell_angstrom": [10.5, 10.5, 29.0], "elements": "O O O O Si O O Si Si Si O O Si O O O O Si Si O O O O O Si Si O Si O O O O O Si Si Si O Si Si Si Si O O O O O O Si O O O O O O O O O O Si Si Si O O Si O O Si O O O Si O O O O O Hf O O Hf O O O O Hf O O O O O O O Hf O Hf O Hf O O Hf O O Hf Hf Hf Hf O Hf Hf O O Hf O O Hf O O O O O O Hf Hf O Hf O O O O O Hf Hf Hf O O Hf O Hf O O Hf O O O Ta Y Ta O O Ta O O Y O O Y O O O O O Ta O Y O O O O", "tags": "101101000001100010010001011001010111111110001101100101011110111010010001211112222122122111112211122211121112211212122121211121121212222212211222111111111111111111111111", "positions_angstrom": [[0.49, 7.058, 12.804], [8.428, 9.501, 7.166], [1.168, 2.799, 9.368], [9.201, 8.787, 13.969], [6.46, 1.243, 5.69], [7.149, 5.798, 10.866], [7.334, 5.438, 5.407], [0.918, 10.482, 6.204], [5.293, 10.36, 7.934], [8.407, 6.592, 5.865], [3.147, 2.494, 5.773], [8.837, 7.779, 11.591], [5.568, 5.484, 11.265], [2.041, 4.934, 5.743], [6.105, 4.55, 7.656], [6.341, 0.931, 7.282], [5.279, 0.046, 9.508], [0.314, 2.493, 8.017], [7.405, 8.448, 7.862], [1.758, 10.206, 10.003], [0.814, 1.424, 6.926], [8.409, 8.034, 5.035], [5.873, 8.886, 7.473], [5.123, 4.221, 12.216], [0.693, 5.272, 6.611], [5.262, 7.594, 13.397], [4.091, 8.509, 13.861], [3.574, 0.929, 5.818], [9.287, 2.164, 8.41], [5.285, 2.696, 9.358], [3.861, 0.274, 7.294], [2.497, 8.202, 11.62], [2.281, 0.068, 5.306], [0.635, 9.547, 9.013], [9.974, 8.291, 12.595], [7.646, 8.855, 14.637], [5.36, 6.34, 14.511], [0.538, 6.491, 9.342], [9.082, 1.206, 9.707], [8.236, 6.914, 10.346], [1.949, 9.745, 11.585], [7.872, 6.982, 7.357], [10.147, 10.115, 5.255], [5.003, 0.852, 5.02], [5.091, 6.869, 11.961], [0.449, 8.071, 9.545], [0.218, 3.897, 7.276], [5.943, 1.402, 10.117], [2.021, 2.722, 11.824], [9.927, 5.966, 5.84], [1.153, 6.205, 7.838], [4.781, 5.245, 9.851], [7.592, 0.254, 5.029], [0.397, 9.62, 12.262], [3.555, 4.084, 7.784], [7.536, 1.213, 10.037], [2.638, 5.685, 12.955], [5.518, 1.459, 11.624], [0.672, 2.834, 10.916], [6.264, 4.364, 6.025], [1.881, 6.735, 11.981], [9.731, 10.289, 9.312], [1.536, 6.0, 10.536], [4.898, 4.13, 8.697], [9.468, 6.074, 9.618], [6.743, 2.852, 5.575], [3.355, 4.049, 6.158], [0.241, 7.632, 16.193], [0.94, 9.397, 7.408], [4.732, 4.597, 5.469], [8.635, 9.6, 5.557], [7.569, 8.134, 9.454], [3.751, 9.391, 21.916], [5.036, 7.499, 19.933], [-0.052, 7.741, 19.309], [7.638, 6.04, 18.021], [4.07, 2.429, 12.46], [6.52, 0.644, 23.675], [1.222, 9.389, 21.71], [-0.02, 2.391, 23.298], [6.52, 7.647, 23.687], [4.942, 9.188, 18.114], [6.52, 4.14, 23.682], [4.077, 4.145, 23.724], [0.968, 2.394, 19.577], [4.076, 7.639, 23.727], [3.755, 2.393, 21.911], [7.56, 7.632, 20.111], [0.049, 4.066, 11.83], [7.639, 4.081, 19.852], [4.942, 2.552, 17.921], [9.75, -0.337, 17.089], [5.225, 2.392, 23.304], [8.998, 9.39, 21.918], [3.595, 4.058, 18.27], [2.348, 4.208, 19.958], [6.212, 2.42, 19.57], [4.078, 0.644, 23.727], [6.471, 5.9, 21.726], [5.223, 9.391, 23.308], [2.85, 6.661, 15.498], [2.404, 7.658, 20.1], [6.558, 5.728, 16.207], [-0.025, 5.892, 23.3], [8.827, 4.09, 18.113], [1.154, 9.37, 19.645], [-0.178, 4.165, 19.809], [2.637, 7.641, 22.195], [5.219, 5.892, 23.308], [-0.178, 0.494, 19.697], [5.296, 4.181, 15.54], [7.884, 7.643, 22.209], [2.435, 9.344, 18.114], [6.47, 9.393, 21.722], [6.322, 5.94, 19.612], [3.754, 5.893, 21.908], [9.332, 4.145, 23.729], [2.346, 0.612, 20.078], [1.273, 7.645, 23.674], [1.555, 10.352, 15.25], [9.0, 5.895, 21.914], [0.877, 5.88, 19.608], [6.278, 9.303, 19.642], [7.506, 2.065, 17.908], [2.64, 4.143, 22.192], [7.705, 9.541, 18.278], [-0.515, 2.375, 18.058], [1.226, 2.394, 21.71], [5.139, 0.665, 19.695], [1.273, 4.138, 23.667], [3.712, 7.656, 18.457], [2.642, 0.642, 22.193], [7.888, 4.144, 22.207], [9.333, 0.643, 23.727], [9.002, 2.395, 21.915], [-0.022, 9.389, 23.299], [7.667, 0.738, 20.098], [7.89, 0.643, 22.204], [1.273, 0.639, 23.663], [-0.192, 5.477, 17.673], [3.728, 0.573, 18.222], [1.224, 5.898, 21.714], [9.331, 7.64, 23.731], [6.475, 2.397, 21.72], [1.012, 3.761, 13.476], [5.979, 1.963, 15.866], [1.175, 6.106, 16.277], [2.868, 0.309, 12.364], [4.437, 0.564, 16.406], [8.854, 0.682, 18.415], [7.841, 4.21, 16.312], [6.676, 8.388, 13.437], [-0.337, 0.251, 14.923], [4.777, 1.703, 14.097], [0.162, 2.319, 14.124], [9.003, 7.856, 17.594], [7.559, 10.38, 15.159], [2.887, 3.464, 14.024], [7.573, 7.609, 15.764], [2.255, 6.104, 18.086], [9.961, 1.749, 10.969], [3.718, 5.07, 14.782], [2.409, 2.322, 18.195], [3.469, 10.372, 14.534], [5.031, 6.002, 17.727], [5.096, 4.237, 19.753], [0.546, 5.004, 14.865], [2.89, 4.379, 16.379]]}, "run_times": ["melt and quench of 2 cells with the learned potential PET-MAD, 64 runs (168 atoms): 2,266 to 6,217 s each on 4 vCPUs (AMD EPYC, Intel Xeon).", "r²SCAN relaxation, 128 runs (168 atoms): 132 to 744 s each on 16 vCPUs (AMD EPYC, Intel Xeon).", "HSE06 single point, 4 runs (168 atoms): 416 to 631 s each on 16 vCPUs (AMD EPYC)."]}